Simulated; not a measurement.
{"formula": "Pd3Ge", "space_group": "Pm-3m", "property": "electric field gradients and quadrupole couplings", "method": {"name": "r²SCAN", "program": "our DFT code", "known_error": "In our tests on 74 crystals, 83 quadrupole couplings of various elements lay typically 10% from the measured ones, and within 25% four times in five, though small ones can be far off."}, "notes": ["The gradients are for atoms at rest. Vzz is the tensor's principal value of largest size. A coupling is the size of eQVzz/h, for the isotope's tabulated quadrupole moment Q (Stone, IAEA, INDC(NDS)-0833, 2021).", "The gradient at Pd is what is left of large parts that cancel. In our repeats of gradients over 0.3 × 10²¹ V/m² that passed our other checks, our DFT code's and VASP's sizes differed by over a quarter at 3 of 36 sites of Pd and 12 of 55 of Pt."], "caution": "The crystal's structure or ground state is in some doubt; see the notes after the results.", "values": {"sites": {"Pd": {"Vzz_1e21_V_per_m2": -8.66, "asymmetry": 0.0, "Vzz_axis": "along ⟨100⟩", "isotope": "105Pd", "quadrupole_coupling_size_MHz": 138, "highest_NQR_line_MHz": 41.4}, "Ge": {"Vzz_1e21_V_per_m2": 0.0}}}, "structure": {"cell": {"a": 3.895}, "sites": [["Pd", "3c", 0, 0.5, 0.5], ["Ge", "1a", 0, 0, 0]], "relaxed_in": "r²SCAN", "starting_structure": "a calculated one from the Alexandria database"}, "ground_state": {"method": "r²SCAN", "program": "our DFT code", "energy_above_hull_meV_per_atom": 90, "magnetic_order": "none"}, "notes_on_the_results": {"notes": ["Among the atoms of Pd, Vzz lies along 3 different directions.", "By Löwdin's projections, Pd's d orbitals hold 9.32 electrons, and dxy + dx²−y² − (dxz + dyz)/2 − dz² is −0.05, with z along the axis of Vzz. These counts move charge from anions to cations, so they compare only between sites with like neighbours, and to about 0.03 electron. A positive imbalance makes Vzz more positive, but uneven p orbitals, which aren't counted, often outweigh it.", "The remaining notes are on the crystal's structure and ground state.", "The crystal lies 90 meV per atom above another structure of this formula, one built by analogy with a form of Pd₃Si, in space group Pnma."]}, "run_times": {"this_property": ["Our DFT code, r²SCAN single point with electric field gradients, 2 runs (4 atoms): 10 s (6,912 k-points) and 18 s (16,000 k-points) on 4 vCPUs (AMD EPYC).", "Our DFT code, r²SCAN single point (4 atoms, 3,456 k-points): 9 s on 4 vCPUs (AMD EPYC).", "Together these used 2.5 vCPU-minutes."]}}